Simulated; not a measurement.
{"material": "amorphous La₂O₃", "defect": "interstitial K", "method": "These results are calculated by density functional theory, in the hybrid HSE06 unless a key names another functional. The film is modelled by 6 periodic cells, with no surface, which were chosen from 9 for a low energy and a wide gap. First the learned potential PET-MAD-S 1.6 quenched them from the melt at about 400 K/ps, with springs to keep hot anions from pairing. r²SCAN then aged each by keeping whichever of over 100 local disturbances lowered it, and r²SCAN+rVV10 relaxed it to zero stress. Plain r²SCAN then relaxed its atoms once more. Each site is a random hollow of a cell. The film only relaxes about the defect, and isn't melted or annealed with it, so an impurity that was there during growth may be bonded otherwise. The search can move the defect by a bond or more, and to another place at each charge. Our plane-wave PAW DFT code relaxed each charge at fixed volume and spin, first in r²SCAN (500 eV) from distorted starts and from the neighbouring charges' structures, and then in HSE06 (450 eV) from the best of those, at Γ. Spin–orbit coupling and zero-point motion are left out. Charged cells have Kumagai and Oba's correction, and vertical levels that of Gake et al., both in our own code, with the film's dielectric constants from perturbation theory in r²SCAN, at Γ in one to three of its cells.", "known_error": "In our tests, mostly on vacancies, H and main-group guests in oxides and nitrides, a site's thermodynamic level in HSE06 moved by 0.05 eV in VASP at the same structures (root mean square), by 0.2 in a cell four times as large, and by 0.2 with 60% more starts, which moved a mean of six sites by 0.1. Most hardly moved, and a few by 1 eV or more. Those starts moved HSE06's vertical levels by 0.4 eV, and formation energies in both HSE06 and r²SCAN by 0.2, apart from two sites in Si₃N₄. Where we compared them, HSE06's gaps of such cells lay from about 1.5 eV under measured ones (SiO₂ and AlN) to about 1 over (Nb₂O₅), so whether a level near an edge is in a real film's gap isn't settled.", "check_against_measurements": "In HSE06, eleven vertical levels in amorphous oxides were 0.9 eV from measured absorption, photoemission and detrapping energies (root mean square), which misses our bar of 0.6, though an absorption also has the attraction that these leave out. The error in a change was 1.2 eV, against 2.1 for predicting none. HSE06's thermodynamic levels in two silicate glasses failed against redox potentials in melts: under 80% of pairs were in order, and changes were worse than predicting none. A melt compensates each charge and these cells don't, and the errors follow the defect's charge, by about 1 eV for each unit.", "definitions": "A level is the Fermi level at which two relaxed charges are equal in energy, whatever barrier lies between them. A vertical level keeps the atoms of its first charge, and has no attraction between electron and hole. Each method's edges are its own highest filled and lowest empty levels of the same cell with nothing added. They can be tail states, and they and the film's own traps can lie on the miscoordinated atoms that a fast quench leaves. U is the level at which a charge gains an electron less that at which it loses one. It is given only at sites where every carrier is on or beside the defect, and the spin on the K changes in both steps with no bond between anions made or broken, so its mean needn't be the difference of the mean levels. A carrier counts as spread if under about half of it lies in a sphere of 15 atoms' volume. So small a cell can't hold a shallow, hydrogen-like state. A state with no unpaired electron is spin-restricted. Each method has its own state of each charge, which is the lowest that it found, except that one with a spread carrier has to be 0.7 eV lower to count, and one with a carrier trapped elsewhere 0.5 eV. Charges that weren't tried can be lower, as the film itself can trap further carriers. A bond is any contact within 0.45 Å of the covalent radii's sum that no third atom bridges at over 80°. Formation energies have the Fermi level at the method's own valence edge, and exchange atoms with bcc K. They leave out what the glass itself gained, where undoing the defect shows a gain. If the K held all the change, its formal valence would be the charge. An atom's spin or share is that in its Voronoi cell.", "charges_tried": ["+1", "0"], "site": "1 of 6", "place_angstrom": [11.55, 5.76, 11.1], "the_host_cells_atoms_by_number_of_bonds_in_r2scan": {"La": {"5": 2, "6": 22, "7": 17, "8": 1}, "O": {"3": 2, "4": 44, "5": 15, "6": 2}}, "structure_before_relaxing_made_from_the_r2scan_host": {"lattice_angstrom": [[12.027, 0.23, 0.23], [0.225, 12.414, -0.317], [0.245, -0.328, 12.133]], "positions_angstrom": {"La1": [8.21, 11.82, 6.51], "La2": [6.06, 0.1, 10.28], "La3": [2.31, 11.12, 9.7], "La4": [4.23, 10.18, 3.52], "La5": [5.82, 3.58, 11.82], "La6": [10.24, 11.91, 10.28], "La7": [8.06, 4.83, 2.61], "La8": [2.68, 5.59, 10.48], "La9": [1.64, 2.22, 10.28], "La10": [10.46, 7.85, 5.32], "La11": [8.44, 8.94, 8.68], "La12": [3.69, 0.41, 1.14], "La13": [8.68, 6.9, 11.78], "La14": [6.08, 7.59, 5.55], "La15": [1.89, 1.33, 4.78], "La16": [4.69, 2.47, 7.89], "La17": [1.86, 6.72, 3.96], "La18": [10.92, 2.04, 8.06], "La19": [7.89, 3.05, 5.91], "La20": [10.48, 9.98, 0.78], "La21": [12.02, 8.44, 9.94], "La22": [5.65, 0.74, 4.33], "La23": [10.21, 0.74, 4.25], "La24": [6.44, 10.21, 0.36], "La25": [6.69, 5.4, 8.74], "La26": [4.8, 11.11, 6.89], "La27": [12.77, 10.44, 3.64], "La28": [10.15, 3.08, 11.61], "La29": [5.02, 7.0, 1.94], "La30": [11.16, 4.2, 4.68], "La31": [8.05, 9.98, 3.64], "La32": [2.45, 8.18, 7.1], "La33": [12.13, 0.87, 1.32], "La34": [2.09, 3.74, 1.67], "La35": [11.43, 6.48, 1.63], "La36": [10.75, 5.68, 8.29], "La37": [7.64, 1.15, 1.41], "La38": [1.79, 4.49, 6.97], "La39": [4.96, 8.41, 9.93], "La40": [-0.36, 10.62, 6.63], "La41": [4.68, 4.27, 4.52], "La42": [2.13, 8.89, 0.52], "O43": [6.67, 15.31, 3.55], "O44": [10.18, 0.83, 12.66], "O45": [6.18, 3.08, 9.66], "O46": [8.02, 11.68, 11.45], "O47": [12.71, 5.19, 3.24], "O48": [3.74, 9.72, 8.36], "O49": [10.08, 10.51, 5.04], "O50": [8.19, 8.41, 5.53], "O51": [3.61, -0.27, 5.23], "O52": [4.93, 5.98, 10.16], "O53": [11.24, 11.61, 2.31], "O54": [4.13, 9.05, 5.65], "O55": [0.99, 9.72, 8.24], "O56": [7.79, 3.27, 0.75], "O57": [0.81, 8.76, 5.38], "O58": [8.37, 9.17, 1.33], "O59": [9.26, 3.05, 3.93], "O60": [9.66, 4.15, 6.99], "O61": [2.84, 3.67, 8.86], "O62": [6.36, 1.2, 6.61], "O63": [0.34, 0.31, 9.21], "O64": [3.15, 6.08, 5.79], "O65": [12.26, -0.14, 5.5], "O66": [0.18, 1.83, 3.12], "O67": [6.65, 5.93, 0.74], "O68": [6.82, 10.91, 8.23], "O69": [5.76, 1.3, 12.34], "O70": [12.46, 2.97, 6.36], "O71": [11.65, 3.73, 9.54], "O72": [9.92, 6.11, 3.69], "O73": [10.47, 8.05, 7.76], "O74": [12.19, 3.25, 0.33], "O75": [6.25, 5.93, 3.83], "O76": [5.4, -0.7, 2.39], "O77": [9.75, 11.13, 8.1], "O78": [3.37, 2.08, 2.91], "O79": [2.57, 8.07, 10.4], "O80": [2.37, 11.26, 1.96], "O81": [3.37, 2.91, 5.96], "O82": [1.17, 6.3, 8.57], "O83": [11.95, 6.03, 6.03], "O84": [6.0, 8.74, 3.21], "O85": [3.52, 5.35, 2.78], "O86": [7.18, 8.46, 10.69], "O87": [1.92, 6.2, 12.65], "O88": [3.96, 0.41, 8.9], "O89": [8.23, 12.45, 3.33], "O90": [9.57, 5.42, 0.74], "O91": [2.79, 8.46, 2.81], "O92": [9.47, 1.61, 9.86], "O93": [2.41, 12.83, 11.41], "O94": [6.44, 10.93, 5.06], "O95": [6.06, 4.38, 6.74], "O96": [6.32, 7.57, 7.95], "O97": [8.83, 6.16, 9.56], "O98": [11.71, 8.67, 2.54], "O99": [3.4, 3.55, 11.76], "O100": [4.47, 8.76, 0.38], "O101": [9.95, 9.49, 10.46], "O102": [0.57, 10.22, 11.31], "O103": [11.13, 7.52, 11.95], "O104": [4.73, -1.43, 11.38], "O105": [9.4, 1.2, 6.42], "K106": [11.55, 5.76, 11.1]}}, "gap_in_hse06_ev": 4.92, "gap_in_r2scan_ev": 3.86, "levels": [{"charges": "+1/0", "above_valence_edge_in_hse06_ev": 4.24, "below_conduction_edge_in_hse06_ev": 0.68, "above_valence_edge_in_r2scan_ev": 3.42, "notes_on_hse06": ["Here a carrier lies mainly on the film's atoms beyond the defect's first neighbours at charge 0, in a trap that the film has anyway or that the defect made."]}], "states_in_hse06": [{"charge": "+1", "unpaired_electrons": 0, "lowest_of_the_charges_tried_at_fermi_levels": "below 4.24 eV", "formation_energy_in_r2scan_ev": -1.56, "correction_included_in_hse06_ev": 0.21, "bonds_of_the_added_K": "O at 2.50, O at 2.61, O at 2.69, O at 2.73, O at 2.77, O at 2.78 Å", "unpaired_electrons_tried_in_either_method": [0], "starts": {"HSE06": 1, "r²SCAN": 7}, "largest_force_ev_per_angstrom": 0.041, "relaxed_positions_of_atoms_that_moved_over_0.15_angstrom": {"La8": [2.96, 5.6, 10.46], "La25": [6.85, 5.38, 8.72], "La28": [10.03, 2.95, 11.76], "La35": [11.29, 6.62, 1.86], "La36": [10.73, 5.76, 8.14], "La38": [1.73, 4.4, 7.09], "La39": [5.09, 8.43, 9.84], "La41": [4.66, 4.33, 4.66], "O52": [5.14, 6.02, 10.11], "O71": [11.92, 3.75, 9.19], "O78": [3.21, 2.09, 2.81], "O79": [2.74, 8.06, 10.32], "O87": [1.81, 6.2, 12.49], "O96": [6.49, 7.56, 7.93], "O97": [8.98, 6.01, 9.71], "O98": [11.4, 8.69, 2.85], "O99": [3.53, 3.68, 11.83], "O101": [10.09, 9.61, 10.45], "O102": [0.73, 10.06, 11.37], "K106": [11.96, 5.31, 11.14]}}, {"charge": "0", "unpaired_electrons": 1, "carriers": "some trapped elsewhere in the film", "lowest_of_the_charges_tried_at_fermi_levels": "above 4.24 eV", "formation_energy_in_r2scan_ev": 1.86, "bonds_of_the_added_K": "O at 2.53, O at 2.56, O at 2.57, O at 2.63, O at 2.70, O at 2.86 Å", "atoms_with_most_spin": [{"atom": "La32", "spin": 0.24, "from_the_added_atom_angstrom": 5.5, "bonds": "O at 2.34, O at 2.36, O at 2.38, O at 2.58, O at 2.83, O at 2.91, O at 3.06 Å"}, {"atom": "La8", "spin": 0.15, "from_the_added_atom_angstrom": 3.1, "bonds": "O at 2.33, O at 2.41, O at 2.43, O at 2.46, O at 2.53, O at 2.64 Å"}, {"atom": "La39", "spin": 0.14, "from_the_added_atom_angstrom": 6.1, "bonds": "O at 2.38, O at 2.38, O at 2.44, O at 2.48, O at 2.58, O at 2.58, O at 3.10 Å"}], "unpaired_electrons_tried_in_either_method": [1], "starts": {"HSE06": 3, "r²SCAN": 17}, "largest_force_ev_per_angstrom": 0.022, "relaxed_positions_of_atoms_that_moved_over_0.15_angstrom": {"La3": [2.57, 10.91, 9.86], "La6": [10.31, 12.06, 10.13], "La8": [3.02, 5.49, 10.32], "La9": [1.62, 2.02, 10.15], "La10": [10.45, 7.93, 5.52], "La11": [8.5, 9.12, 8.75], "La13": [8.61, 6.77, 11.86], "La14": [6.2, 7.62, 5.67], "La17": [1.85, 6.83, 4.07], "La20": [10.48, 10.05, 0.64], "La25": [6.88, 5.17, 8.75], "La28": [9.91, 3.09, 11.52], "La29": [5.09, 7.05, 2.08], "La32": [2.66, 8.11, 7.26], "La33": [12.07, 1.09, 1.31], "La34": [2.08, 4.0, 1.58], "La35": [11.24, 6.67, 1.86], "La39": [5.15, 8.17, 9.92], "La40": [-0.16, 10.67, 6.63], "La42": [2.13, 8.62, 0.46], "O45": [6.13, 2.86, 9.69], "O47": [12.66, 5.37, 3.24], "O48": [3.99, 9.63, 8.45], "O50": [8.21, 8.6, 5.63], "O52": [5.34, 5.74, 10.38], "O53": [11.23, 11.73, 2.19], "O55": [1.17, 9.68, 8.25], "O67": [6.7, 5.88, 0.96], "O71": [11.8, 3.66, 9.26], "O72": [9.89, 6.31, 3.79], "O73": [10.38, 7.94, 7.94], "O74": [12.13, 3.24, 0.11], "O75": [6.27, 5.94, 4.01], "O77": [9.89, 11.16, 7.98], "O78": [3.25, 2.26, 2.81], "O79": [2.75, 7.93, 10.32], "O80": [2.41, 11.63, 2.35], "O82": [1.04, 6.18, 8.72], "O86": [7.37, 8.45, 10.71], "O87": [1.83, 6.03, 12.48], "O90": [9.62, 5.37, 0.9], "O92": [9.43, 1.69, 9.73], "O95": [6.04, 4.23, 6.81], "O96": [6.74, 7.4, 8.05], "O97": [8.98, 5.35, 10.01], "O98": [11.89, 8.85, 2.21], "O100": [4.58, 8.62, 0.34], "O101": [10.17, 9.72, 10.39], "O102": [0.88, 9.89, 11.37], "O103": [10.94, 7.49, 11.89], "K106": [12.03, 5.28, 11.18]}}]}